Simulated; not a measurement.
{"formula": "CaV2O4", "space_group": "Fddd", "property": "magnetic ground state among collinear orders", "method": {"name": "r²SCAN+U (U = 1 eV on V)", "program": "dft", "known_error": "On oxides and halides with a U in our tests, it told rightly whether a magnet has a net moment or is an antiferromagnet in 158 of 184, missed measured ordered moments by 0.3 μB on average, and gave an order to 10 of 11 that really have none. Its competing phases and elements may have used one too. Put on one zero, their energies agreed within 0.13 meV per atom in nine of ten, but about one magnetic run in fifty ended in another state."}, "notes": ["The moments are spins alone, and a site's is that within a sphere whose radius is about 0.4 of its atom's shortest bond.", "In our tests on oxides, the gap in r²SCAN with a U missed measured ones by 0.5 eV on average, and was about as often too wide as too narrow."], "caution": "Some of these results are doubtful; see the notes after them.", "values": {"magnetic_order": "antiferromagnetic", "kind_of_order_is_decided_in_this_method": true, "net_moment_μB_per_formula_unit": 0.0, "site_moments_μB": {"V": [1.55, -1.55]}, "list_of_orders": [{"order": "parallel spins", "energy_meV_per_magnetic_atom": 0}, {"order": "the ground state's order (spins opposed in half of the V–V pairs at 3.01 Å, 1/4 at 3.16 Å and half at 5.55 Å)", "energy_meV_per_magnetic_atom": 1.2}, {"order": "spins opposed in all of the V–V pairs at 3.01 Å, half at 3.16 Å and none at 5.55 Å", "energy_meV_per_magnetic_atom": 2.4}, {"order": "spins opposed in none of the V–V pairs at 3.01 Å, half at 3.16 Å and all at 5.55 Å", "energy_meV_per_magnetic_atom": 3.3}]}, "structure": {"origin_choice": 2, "cell": {"a": 8.215, "b": 8.777, "c": 9.33}, "sites": [["Ca", "8a", 0.125, 0.125, 0.125], ["V", "16d", 0.5, 0.5, 0.5], ["O", "32h", 0.0078, 0.0217, 0.7253]], "relaxed_in": "r²SCAN+U (U = 1 eV on V)", "starting_structure": "a calculated one from the Materials Project"}, "ground_state": {"method": "r²SCAN+U", "program": "dft", "energy_above_hull_meV_per_atom": 77}, "notes_on_the_results": {"notes": ["By their coarse meshes of k-points, the list's energies can be several meV off.", "The crystal's relaxation began in space group I4_1/amd with 14 atoms in the primitive cell, and didn't keep that symmetry.", "The crystal lies 77 meV per atom above another structure of this formula, one from the Materials Project in space group P2_1/c.", "Spins are opposed in half of the V–V pairs at 3.01 Å and in all at 3.09 Å. The spins form (100) layers 2.1 Å apart, two up and two down. In the usual tetragonal axes of the undistorted crystal, they are (110) layers.", "This is the lowest state found from nine collinear starts. The list's distances and energies, per V, are from rougher runs with fewer k-points, on the structure relaxed from parallel spins. With the two compared states relaxed and with the full k-points, this state lies 2.2 meV per V below parallel spins. The list leaves out further states, from +3.5 up.", "The electrons with a U may settle in several states, and this is the lowest that a search found in this cell. A run that starts from free atoms' orbitals, with high parallel spins, ends instead in another insulating state. That lies 4 meV per atom above the lowest state that a search of the orbitals finds, with both on a starting guess that a learned potential had relaxed and DFT hadn't."]}}